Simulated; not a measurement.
{"formula": "CaMgSi2O6", "space_group": "C2/c", "property": "the elastic constants, and the bulk, shear and Young's moduli", "method": {"name": "small strains, starting from the crystal as relaxed in vdW-DF-cx", "program": "VASP 6.6.1", "run_in": "vdW-DF-cx", "as_run": ["VASP strained the relaxed crystal, in vdW-DF-cx."], "in_general": "The cell is strained slightly along each independent direction, its atoms are relaxed, and the elastic constants are read from the stresses, in the ground state's own method and magnetic order. The moduli are Hill's means for a dense polycrystal at 0 K. They say how a perfect crystal gives at first, and nothing of when it yields or breaks. Our DFT code, VASP or ABINIT gives the forces and stresses, and our own scripts fit the constants to them. Outside our DFT code they also relax the atoms, and they correct VASP's stress for its cutoff."}, "notes": ["VASP strained the relaxed crystal, in vdW-DF-cx."], "structure": {"cell": {"a": 9.783, "b": 8.904, "c": 5.268, "beta": 105.77}, "sites": [["Ca", "4e", 0, 0.1979, 0.25], ["Mg", "4e", 0, 0.591, 0.25], ["Si", "8f", 0.2136, 0.0945, 0.769], ["O", "8f", 0.115, 0.4112, 0.1429], ["O", "8f", 0.1382, 0.2523, 0.6758], ["O", "8f", 0.1479, 0.0196, 0.0047]], "relaxed_in": "vdW-DF-cx", "starting_structure": "a measured one from the Crystallography Open Database"}, "values": {"bulk_modulus_in_GPa": 110, "shear_modulus_in_GPa": 69, "Young's_modulus_in_GPa": 172}, "notes_on_the_results": {"notes": ["Elastic constants in GPa (atoms relaxed under strains of about 1%, x along a and y in the plane of a and b): C₁₁ = 207, C₁₂ = 73.5, C₁₃ = 58.2, C₂₂ = 171, C₂₃ = 60.0, C₃₃ = 259, C₄₄ = 77.7, C₅₅ = 55.4, C₆₆ = 74.5, C₁₅ = 17.7, C₂₅ = 10.1, C₃₅ = 20.6, C₄₆ = 4.4.", "A polycrystal, by Hill's mean: bulk modulus 110 GPa, shear modulus 69.4 GPa, Young's modulus 172 GPa, Poisson's ratio 0.24."]}, "run_times": {"this_calculation": ["The learned potential PET-OMat, finite-difference Hessian to precondition DFT's relaxation, 9 runs (20 atoms): 11 to 15 s each on 4 vCPUs (AMD EPYC), summing to 1.9 min.", "VASP, vdW-DF-cx relaxation in a fixed cell for the elastic constants, 9 runs (20 atoms, 90 k-points): from 2.8 min (2 steps) to 7.0 min (3 steps) on 32 vCPUs, summing to 43 min.", "Together these used 23 vCPU-hours."]}}